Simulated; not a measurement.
{"formula": "CsPuVI6", "space_group": "P312", "property": "electric field gradients and quadrupole couplings", "method": {"name": "r²SCAN+U (U = 1 eV on Pu and 1 eV on V)", "program": "dft", "known_error": "In our tests on 74 crystals, none a known magnet or with a U, 83 quadrupole couplings lay typically 10% from the measured ones, but small ones can be far off, and in four salts with nearly degenerate d orbitals Fe's Mössbauer splittings were mostly 1.6 to 3 times too large."}, "notes": ["The gradients are for atoms at rest. Vzz is the tensor's principal value of largest size. A coupling is the size of eQVzz/h, for the isotope's tabulated quadrupole moment Q (Stone, IAEA, INDC(NDS)-0833, 2021).", "Spin–orbit coupling is left out, which can move the gradients at and beside Pu and I. In our tests it moved some heavy elements' by next to nothing, and Bi's in Bi₂Se₃ by over half.", "The remaining notes are on the crystal's structure and ground state.", "In our tests on five chlorides and bromides, the gap in r²SCAN with a U was up to 1.5 eV too narrow.", "r²SCAN+U can choose the wrong magnetic order, or give one to a crystal that really has none."], "caution": "The crystal's structure or ground state is in some doubt; see the notes after the results.", "values": {"sites": {"Cs": {"Vzz_1e21_V_per_m2": -4.26, "asymmetry": 0.07, "isotope": "133Cs", "quadrupole_coupling_size_MHz": 0.354, "highest_NQR_line_MHz": 0.076}, "Pu": {"Vzz_1e21_V_per_m2": null}, "V": {"Vzz_1e21_V_per_m2": -0.195, "asymmetry": 0.77, "isotope": "51V", "quadrupole_coupling_size_MHz": 0.245, "highest_NQR_line_MHz": 0.049}, "I": {"Vzz_1e21_V_per_m2": -19.2, "asymmetry": 0.44, "isotope": "127I", "quadrupole_coupling_size_MHz": 320, "highest_NQR_line_MHz": 92.6}}}, "structure": {"cell": {"a": 7.72, "c": 8.786}, "sites": [["Cs", "1a", 0, 0, 0], ["Pu", "1d", "1/3", "2/3", 0.5], ["V", "1f", "2/3", "1/3", 0.5], ["I", "6l", 0.3711, 0.0216, 0.6939]], "relaxed_in": "r²SCAN+U (U = 1 eV on Pu and 1 eV on V)", "starting_structure": "a calculated one from the Alexandria database"}, "ground_state": {"method": "r²SCAN+U", "program": "dft", "energy_above_hull_meV_per_atom": 31, "magnetic_order": "ferromagnetic", "kind_of_order_is_decided_in_this_method": false}, "notes_on_the_results": {"notes": ["In 10²¹ V/m², Vzz comes out as +7.44 (asymmetry 0.37) at Pu. That isn't given as a value, since the f shell may be partly filled, and this calculation can't be relied on for which of its orbitals are filled.", "By Löwdin's projections, I's p orbital along the axis of Vzz holds 1.87 electrons, and the two across it 1.74 each on average. These counts move charge from anions to cations, so they compare only between sites with like neighbours, and to about 0.03 electron. In our tests an imbalance of under 0.2 electron followed the gradient poorly.", "The gradients are those of the magnetic state, whose order, uneven filling of the orbitals or slight distortion can give a site a gradient or an asymmetry that the structure's symmetry forbids. Where it makes a site's atoms differ, the largest is given. Vzz runs from −19.2 to −16.9 at I. An NQR line leaves out the hyperfine field of that order, which would split it.", "The remaining notes are on the crystal's structure and ground state.", "The ground state's moments on plutonium are the spins alone, without the orbital moments that spin–orbit coupling brings. The real moments on plutonium, and their order, may be quite different, or they may vanish.", "The magnetic order is undecided, since the lowest states are too close to rank with confidence.", "An order of the f orbitals shifts atoms by up to 0.02 Å, which is averaged out in the structure that is given.", "The electrons with a U may settle in several states, and this is the lowest that a search found in this cell."]}, "run_times": {"this_property": ["r²SCAN+U single point with electric field gradients (9 atoms, 108 k-points, spin-polarised): 2.0 min on 16 vCPUs (Intel Xeon).", "r²SCAN+U single point (9 atoms, 108 k-points, spin-polarised): 3.2 min on 16 vCPUs (Intel Xeon).", "Together these used 85 vCPU-minutes."]}}